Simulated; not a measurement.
{"material": "Pm-3m SrHg(110) on P4/mbm Ta₃B₂(110)", "family": "joints between two conductors", "design": {"substrate": "Ta3B2", "film": "SrHg", "fit": 1}, "method": "One abrupt interface between two stoichiometric slabs in vacuum, at 0 K, with the film strained to the substrate. Indices are on the axes of each space group's standard setting. Each crystal was relaxed beforehand in r²SCAN+rVV10 in VASP. The learned potential PET-MAD ranked its faces and endings, and with D3 chose the arrangement, and but for magnetic metals and some other magnets set the film's thinning and inner displacements and each slab's far face, which DFT holds as they are. r²SCAN+rVV10 in our DFT code (PAW, 480 eV, dipole correction) relaxed up to 6 Å on each side of the interface, and the same atoms of each slab alone, for up to three pairs of endings. The values are those of the pair with the highest work of separation less the cost of its two cuts, which is the potential's less what the bare slabs gain in DFT.", "check_against_measurements": {"summary": "The works were compared with published values for 30 pairs. The 6 pairs of solid elements, whose values rest on estimated surface energies, were 0.27 J/m² off (root mean square), but the 24 of a metal on a carbide, nitride or boride, mostly measured as liquid drops and then raised by 28% (the median by which the solid metals' calculated surface energies exceed their liquids' measured surface tensions), were 1.3 J/m² too high on average, and their differences hardly beat predicting none (1.15 against 1.26 J/m²). The work functions of 41 faces, nearly all of elements, were 0.31 eV off, and 0.11 eV too low on average. Works between other compounds, and the distance, are unchecked. About a fifth of the library was added after this comparison: most of its magnets, ordered alloys and semimetals, every crystal of over 24 atoms, and those with Pr, Nd or a noble gas.", "properties": {"work of separation": {"bar": "missed, with an error in a change of 1.18 J/m², against a bar of 0.45 and 1.44 for predicting no change", "least_change_taken_as_resolved": "1.45 J/m²"}, "contact potential": {"bar": "missed, with an error in a change of 0.41 eV, against a bar of 0.30 and 0.82 for predicting no change", "least_change_taken_as_resolved": "0.45 eV"}}}, "warnings": ["Nothing tests how far the two crystals would react in time, or whether this interface could be grown. Other faces, endings or oxygen contents can give very different values."], "caution": "Some of these results are doubtful; see the notes after them.", "substrate": {"formula": "Ta3B2", "space_group": "P4/mbm", "lattice_lengths_A": [6.169, 6.169, 3.28], "face": "(110)", "cells_in_the_ending": 1, "outer_planes_before_relaxing": "B, Ta₂B₂ at 0.9 Å, B at 1.9 Å, Ta at 2.5 Å", "on_the_relaxed_bare_face": "each element's outermost atom lies at a depth of 0.0 Å for B and 0.7 Å for Ta", "bare_work_function_eV": 4.97}, "film": {"formula": "SrHg", "space_group": "Pm-3m", "lattice_lengths_A": [3.949, 3.949, 3.949], "face": "(110)", "cells_in_the_ending": 1, "outer_planes_before_relaxing": "SrHg, SrHg at 2.8 Å", "on_the_relaxed_bare_face": "each element's outermost atom lies at a depth of 0.0 Å for Sr and 0.3 Å for Hg", "note": "The lattice lengths are the unstrained crystal's, and the bare levels the strained film's.", "bare_work_function_eV": 2.99}, "fit": "4 cells of SrHg(110) on 3 of Ta₃B₂(110), with [1-1-2] along [1-11], in 85.9 Å² and 130 atoms; the film is strained by +1.7% and −4.3% in the plane and +1.0% along its normal", "values": {"work_of_separation_J_per_m2": 2.23, "shortest_distance_across_A": 2.47, "contact_potential_eV": -1.98}, "standard_errors": {"work_of_separation_J_per_m2": 0.01, "contact_potential_eV": 0.01, "shortest_distance_across_A": 0.16}, "definitions": {"work_of_separation_J_per_m2": "The energy to part the interface into two relaxed slabs, with the film still strained.", "shortest_distance_across_A": "The shortest distance between an atom of the substrate and one of the film.", "contact_potential_eV": "The film's work function less the substrate's, on the bare faces that join.", "standard_errors": "Rough allowances for tied endings, a field in a slab, charge in r²SCAN's bands or a semimetal's gap on the k-mesh. They aren't statistical, and leave out the method's own error."}, "search": ["the learned potential PET-MAD, with D3's dispersion, relaxed 30 placings of 3 pairs of endings, and has a work of separation of 2.35 J/m² for this one", "Ta₃B₂ ends, before relaxing and in one cell of its face, in B, Ta₂B₂ at 0.9 Å, B at 1.9 Å, Ta at 2.5 Å", "SrHg ends, before relaxing and in one cell of its face, in SrHg, SrHg at 2.8 Å"], "other_endings": ["in the same DFT with Ta₃B₂ ending in Ta, Ta₂ at 0.6 Å, Ta at 1.3 Å, B at 1.9 Å, which ranks 0.03 J/m² behind: contact potential −1.95 eV and work of separation 2.21 J/m², with a bare work function of 4.94 eV for Ta₃B₂ and Hg–Ta nearest across (its joined cell's furthest atom, of Hg, moved 1.10 Å)", "in the same DFT with Ta₃B₂ ending in Ta, Ta at 0.6 Å, B at 1.2 Å, Ta₂B₂ at 2.2 Å (the cut goes through a plane of Ta₂, and leaves it partly filled, with Ta), which ranks 0.39 J/m² behind: contact potential −0.86 eV and work of separation 2.00 J/m², with a bare work function of 3.86 eV for Ta₃B₂ and Hg–B nearest across (its joined cell's furthest atom, of Hg, moved 1.87 Å; less sure, for a rearranged joined cell)", "another pair of endings ties with the first, in this ranking or in the potential's alone, so its values could have come first"], "bonding": "shortest distance across 2.47 Å (Hg–B, the film's atom first); contacts within 1.17 times their covalent radii and 0.7 Å of both atoms' shortest: Hg–B 1.2 per nm² at 2.47 Å, Sr–B 11.6 per nm² at 2.75–3.10 Å, Hg–Ta 8.2 per nm² at 2.97–3.27 Å, Sr–Ta 4.7 per nm² at 3.08–3.53 Å", "structure": {"cell_A": [[3.28, 8.724, 0.0], [-9.841, 0.0, 0.0], [0.0, 0.0, 40.32]], "symbols": "Ta Ta Ta Ta B Ta Ta B B B Ta Ta Ta Ta B Ta Ta B B B Ta Ta Ta Ta B Ta Ta B B B Ta Ta Ta Ta B Ta Ta B B B Ta Ta Ta Ta B Ta Ta B B B Ta Ta Ta Ta B Ta Ta B B B Ta Ta Ta Ta B Ta Ta B B B Ta Ta Ta Ta B Ta Ta B B B Ta Ta Ta Ta B Ta Ta B B B Sr Hg Sr Hg Sr Hg Sr Hg Sr Hg Sr Hg Sr Hg Sr Hg Sr Hg Sr Hg Sr Hg Sr Hg Sr Hg Sr Hg Sr Hg Sr Hg Sr Hg Sr Hg Sr Hg Sr Hg", "substrate_atoms": 90, "positions_from_the_learned_potential_A": [[-4.92, 2.19, 7.44], [-6.56, 4.37, 7.81], [-3.28, 8.72, 7.81], [-4.92, 6.54, 8.64], [-6.56, 2.18, 9.14], [-4.92, 3.73, 10.08], [-4.92, 0.63, 10.08], [-6.56, 5.58, 10.06], [-6.56, 7.5, 10.06], [-6.56, 2.18, 11.03], [-4.92, 6.54, 11.65], [-3.28, 8.72, 12.25], [-6.56, 4.36, 12.26], [-4.92, 2.18, 12.89], [-6.56, 6.54, 13.49], [-4.92, 8.09, 14.44], [-4.92, 5.0, 14.44], [-6.56, 1.23, 14.43], [-6.56, 3.13, 14.42], [-6.56, 6.54, 15.38], [-4.92, 2.18, 15.98], [-6.56, 4.35, 16.61], [-6.56, 0.01, 16.64], [-4.92, 6.54, 17.29], [-6.56, 2.17, 17.78], [-4.92, 3.69, 18.79], [-4.92, 0.67, 18.8], [-6.55, 5.61, 18.64], [-6.54, 7.46, 18.66], [-6.58, 2.24, 19.52], [-1.64, 2.19, 7.44], [-3.28, 4.37, 7.81], [-0.0, 8.72, 7.81], [-1.64, 6.54, 8.64], [-3.28, 2.18, 9.14], [-1.64, 3.73, 10.08], [-1.64, 0.63, 10.08], [-3.28, 5.58, 10.06], [-3.28, 7.5, 10.06], [-3.28, 2.18, 11.03], [-1.64, 6.54, 11.65], [0.0, 8.72, 12.25], [-3.28, 4.36, 12.26], [-1.64, 2.18, 12.89], [-3.28, 6.54, 13.49], [-1.64, 8.09, 14.44], [-1.64, 5.0, 14.44], [-3.28, 1.23, 14.43], [-3.28, 3.13, 14.43], [-3.28, 6.54, 15.39], [-1.64, 2.18, 15.98], [-3.27, 4.36, 16.64], [-3.28, 0.01, 16.62], [-1.64, 6.55, 17.29], [-3.27, 2.19, 17.76], [-1.62, 3.7, 18.83], [-1.63, 0.64, 18.8], [-3.28, 5.63, 18.71], [-3.29, 7.45, 18.71], [-3.28, 2.15, 19.48], [-8.2, 2.19, 7.44], [-0.0, 4.37, 7.81], [3.28, 8.72, 7.81], [1.64, 6.54, 8.64], [-0.0, 2.18, 9.14], [-8.2, 3.73, 10.08], [-8.2, 0.63, 10.08], [-0.0, 5.58, 10.06], [-0.0, 7.5, 10.06], [-0.0, 2.18, 11.03], [1.64, 6.54, 11.65], [-6.56, 8.72, 12.25], [-0.0, 4.36, 12.26], [-8.2, 2.18, 12.89], [-0.0, 6.54, 13.49], [1.64, 8.09, 14.43], [1.64, 5.0, 14.43], [0.0, 1.23, 14.43], [0.0, 3.13, 14.43], [-0.0, 6.54, 15.38], [-8.2, 2.18, 15.98], [0.0, 4.35, 16.62], [-9.84, 0.01, 16.63], [1.63, 6.55, 17.25], [0.01, 2.17, 17.76], [-8.18, 3.73, 18.77], [-8.19, 0.66, 18.85], [-0.03, 5.61, 18.65], [-0.02, 7.5, 18.68], [-0.0, 2.21, 19.48], [0.14, 2.63, 32.88], [-3.14, 3.72, 32.61], [-1.5, 4.82, 29.94], [-1.5, 1.55, 30.09], [0.13, 2.64, 27.18], [-3.15, 3.73, 27.18], [-1.63, 4.75, 24.41], [-1.29, 1.51, 24.43], [0.98, 3.35, 21.78], [-3.01, 3.8, 21.46], [-6.42, 4.81, 32.88], [0.14, 5.9, 32.61], [1.78, 7.0, 29.94], [-8.06, 3.73, 30.09], [-6.43, 4.82, 27.18], [0.13, 5.91, 27.18], [1.84, 6.9, 24.03], [-8.09, 3.71, 24.75], [-5.1, 6.3, 20.97], [1.58, 6.44, 20.52], [-3.14, 0.45, 32.88], [-6.42, 1.54, 32.61], [-4.78, 2.64, 29.94], [-1.5, 8.09, 30.09], [-3.15, 0.46, 27.18], [-6.43, 1.55, 27.18], [-4.94, 2.7, 24.22], [-1.5, 8.04, 24.29], [-3.04, 0.71, 21.81], [-6.4, 0.84, 21.5], [-3.14, 6.99, 32.88], [-6.42, 8.08, 32.61], [-8.06, 0.46, 29.94], [-4.78, 5.91, 30.09], [-3.15, 7.0, 27.18], [-6.43, 8.09, 27.18], [-8.0, 0.39, 24.34], [-4.74, 5.91, 24.43], [-1.58, 6.58, 20.91], [0.1, 0.34, 21.47]], "relaxed_positions_A": [[-4.92, 2.19, 7.44], [-6.56, 4.37, 7.81], [-3.28, 8.72, 7.81], [-4.92, 6.54, 8.64], [-6.56, 2.18, 9.14], [-4.92, 3.73, 10.08], [-4.92, 0.63, 10.08], [-6.56, 5.58, 10.06], [-6.56, 7.5, 10.06], [-6.56, 2.18, 11.03], [-4.92, 6.54, 11.65], [-3.28, 8.72, 12.25], [-6.56, 4.36, 12.26], [-4.92, 2.18, 12.89], [-6.56, 6.54, 13.49], [-4.92, 8.08, 14.44], [-4.92, 5.0, 14.44], [-6.56, 1.23, 14.43], [-6.56, 3.13, 14.43], [-6.56, 6.54, 15.38], [-4.92, 2.18, 16.0], [-6.56, 4.35, 16.61], [-6.56, 0.0, 16.63], [-4.92, 6.54, 17.3], [-6.56, 2.17, 17.78], [-4.92, 3.67, 18.81], [-4.93, 0.67, 18.81], [-6.56, 5.64, 18.68], [-6.54, 7.45, 18.68], [-6.58, 2.25, 19.53], [-1.64, 2.19, 7.44], [-3.28, 4.37, 7.81], [-0.0, 8.72, 7.81], [-1.64, 6.54, 8.64], [-3.28, 2.18, 9.14], [-1.64, 3.73, 10.08], [-1.64, 0.63, 10.08], [-3.28, 5.58, 10.06], [-3.28, 7.5, 10.06], [-3.28, 2.18, 11.03], [-1.64, 6.54, 11.65], [0.0, 8.72, 12.25], [-3.28, 4.36, 12.26], [-1.64, 2.18, 12.89], [-3.28, 6.54, 13.49], [-1.64, 8.08, 14.44], [-1.64, 5.01, 14.45], [-3.28, 1.24, 14.43], [-3.28, 3.13, 14.44], [-3.28, 6.54, 15.39], [-1.64, 2.18, 15.99], [-3.28, 4.36, 16.64], [-3.28, 0.02, 16.62], [-1.64, 6.55, 17.3], [-3.27, 2.19, 17.76], [-1.62, 3.68, 18.83], [-1.64, 0.66, 18.8], [-3.28, 5.65, 18.74], [-3.29, 7.43, 18.74], [-3.28, 2.15, 19.49], [-8.2, 2.19, 7.44], [-0.0, 4.37, 7.81], [3.28, 8.72, 7.81], [1.64, 6.54, 8.64], [-0.0, 2.18, 9.14], [-8.2, 3.73, 10.08], [-8.2, 0.63, 10.08], [-0.0, 5.58, 10.06], [-0.0, 7.5, 10.06], [-0.0, 2.18, 11.03], [1.64, 6.54, 11.65], [-6.56, 8.72, 12.25], [-0.0, 4.36, 12.26], [-8.2, 2.18, 12.89], [0.0, 6.54, 13.49], [1.64, 8.08, 14.44], [1.64, 5.01, 14.44], [0.0, 1.23, 14.43], [-0.0, 3.13, 14.43], [-0.0, 6.54, 15.38], [-8.2, 2.18, 15.99], [0.0, 4.35, 16.61], [-9.84, 0.01, 16.62], [1.64, 6.56, 17.26], [0.01, 2.17, 17.76], [-8.2, 3.72, 18.75], [-8.19, 0.68, 18.85], [-0.01, 5.63, 18.68], [-0.02, 7.47, 18.7], [0.0, 2.2, 19.49], [0.09, 2.61, 32.91], [-3.19, 3.7, 32.64], [-1.54, 4.79, 29.96], [-1.54, 1.52, 30.11], [0.09, 2.61, 27.21], [-3.19, 3.7, 27.21], [-1.68, 4.71, 24.42], [-1.3, 1.46, 24.43], [1.09, 3.4, 21.77], [-3.01, 3.84, 21.45], [-6.47, 4.79, 32.91], [0.09, 5.88, 32.64], [1.74, 6.97, 29.96], [-8.1, 3.71, 30.11], [-6.47, 4.8, 27.21], [0.09, 5.89, 27.21], [1.82, 6.9, 24.04], [-8.16, 3.72, 24.77], [-5.09, 6.34, 21.01], [1.61, 6.54, 20.48], [-3.19, 0.43, 32.91], [-6.47, 1.52, 32.64], [-4.82, 2.61, 29.96], [-1.54, 8.07, 30.11], [-3.19, 0.43, 27.21], [-6.47, 1.52, 27.21], [-5.03, 2.69, 24.25], [-1.53, 8.02, 24.3], [-3.09, 0.74, 21.84], [-6.49, 0.72, 21.48], [-3.19, 6.97, 32.91], [-6.47, 8.06, 32.64], [-8.1, 0.43, 29.96], [-4.82, 5.89, 30.11], [-3.19, 6.98, 27.21], [-6.47, 8.07, 27.21], [-8.04, 0.39, 24.36], [-4.8, 5.88, 24.47], [-1.54, 6.57, 20.92], [0.1, 0.4, 21.46]], "largest_force_eV_per_A": 0.042}, "notes_on_the_results": {"warnings": ["The joined cell has rearranged, moving an atom of Sr in SrHg by 2.1 Å, and another search could end elsewhere."]}, "run_times": ["structure search with the learned potential PET-MAD and D3 (130 atoms): 193 s on 16 vCPUs (Intel Xeon).", "r²SCAN+rVV10 relaxation of a slab in our DFT code, 7 runs (40 to 130 atoms): 27 to 597 s each on 16 vCPUs (Intel Xeon).", "r²SCAN+rVV10 single point of a slab in our DFT code, 7 runs (40 to 130 atoms): 66 to 515 s each on 16 vCPUs (Intel Xeon)."]}